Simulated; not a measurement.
{"formula": "ZnAu2F8", "space_group": "P2_1/c", "property": "dielectric response", "method": {"name": "r²SCAN perturbation theory, at 0 K", "program": "dft", "known_error": "In our tests against measurements, in r²SCAN, electronic permittivities under 5, in transition metals' compounds, were typically 10% off (4 crystals), and static ones under 20 were 4% off (85, mostly measured at room temperature)."}, "notes": ["The indices and the reflectance, at normal incidence, hold well below the gap and above the vibrations, and the polarisability is by Clausius and Mossotti's relation. A single permittivity is a mean over directions, and the single index and the reflectance follow from the mean electronic permittivity. The principal indices are listed lowest first, and the birefringence is their spread.", "Tensors have x along a and y in the plane of a and b, and a Born tensor is that of the atom at its site's listed position, with a row for each direction of the field. An element's sites are numbered in the structure's order.", "The listed frequencies are harmonic, at Γ and transverse, with each degenerate set given once. Stability away from Γ wasn't calculated.", "The values leave out spin–orbit coupling.", "The remaining notes are on the crystal's structure and ground state.", "In our tests on compounds of Rh, Ir, Pd, Pt or Au with oxygen or a halogen, the gap in r²SCAN was typically 30 to 50% narrower than HSE06's, which may itself be too wide."], "caution": "The crystal's structure or ground state is in some doubt; see the notes after the results.", "structure": {"cell": {"a": 5.517, "b": 5.509, "c": 10.777, "beta": 109.73}, "sites": [["Zn", "2a", 0, 0, 0], ["Au", "4e", 0.3673, 0.2057, 0.3367], ["F", "4e", 0.0674, 0.1004, 0.1914], ["F", "4e", 0.1657, 0.2052, 0.4561], ["F", "4e", 0.329, 0.6902, 0.5199], ["F", "4e", 0.4357, 0.7006, 0.2783]], "relaxed_in": "r²SCAN", "starting_structure": "a measured one from the Crystallography Open Database"}, "values": {"static_permittivity": 5.11, "electronic_permittivity": 2.85, "ionic_permittivity": 2.26, "refractive_index": 1.69, "principal_refractive_indices": [1.541, 1.741, 1.773], "birefringence": 0.232, "reflectance_below_the_gap": 0.066, "electronic_polarisability_Å3_per_formula_unit": 14.0, "static_permittivity_tensor": [[5.2, 0, 1.07], [0, 4.15, 0], [1.07, 0, 5.99]], "electronic_permittivity_tensor": [[3.06, 0, 0.05], [0, 2.38, 0], [0.05, 0, 3.12]], "born_charges_e": [{"site": "Zn", "mean": 2.61, "tensor": [[2.82, 0.33, 0.27], [-0.15, 2.21, 0.24], [0.13, -0.47, 2.81]]}, {"site": "Au", "mean": 2.37, "tensor": [[2.8, 0.33, -0.05], [0.23, 1.42, 0.54], [0.02, 0.44, 2.88]]}, {"site": "F1", "mean": -0.98, "tensor": [[-0.85, -0.27, -0.68], [-0.2, -0.57, -0.47], [-0.49, -0.39, -1.51]]}, {"site": "F2", "mean": -0.97, "tensor": [[-1.35, 0.33, 0.63], [0.24, -0.62, -0.07], [0.65, -0.17, -0.94]]}, {"site": "F3", "mean": -0.96, "tensor": [[-1.11, -0.4, -0.54], [-0.39, -0.65, -0.24], [-0.71, -0.41, -1.13]]}, {"site": "F4", "mean": -0.76, "tensor": [[-0.9, 0.01, 0.5], [-0.05, -0.69, 0.05], [0.48, 0.03, -0.7]]}], "infrared_active_frequencies_cm-1": [53, 53, 70, 74, 77, 103, 109, 125, 152, 159, 171, 177, 183, 195, 197, 217, 222, 248, 251, 286, 287, 308, 309, 347, 350, 531, 535, 556, 569, 576, 598, 614, 616], "permittivity_that_each_adds": [0.0, 0.08, 0.01, 0.3, 0.14, 0.07, 0.0, 0.1, 0.08, 0.0, 0.0, 0.19, 0.25, 0.02, 0.04, 0.12, 0.03, 0.0, 0.0, 0.02, 0.09, 0.0, 0.11, 0.02, 0.06, 0.0, 0.12, 0.28, 0.0, 0.03, 0.02, 0.01, 0.06], "other_optical_frequencies_cm-1": [34, 62, 66, 70, 70, 94, 98, 126, 130, 144, 170, 199, 215, 218, 232, 245, 253, 263, 283, 290, 321, 323, 522, 522, 546, 547, 593, 607, 609, 647], "highest_polar_longitudinal_frequency_cm-1": 649}, "ground_state": {"method": "r²SCAN", "program": "dft", "energy_above_hull_meV_per_atom": 0, "magnetic_order": "none"}, "notes_on_the_results": {"notes": ["Of the 2.26 that the ions add to the mean permittivity, 0.30 comes from the vibration at 74 cm⁻¹ (kinetic energy 72% F and 25% Zn), 0.28 from that at 556 cm⁻¹ (84% F and 16% Au) and 0.25 from that at 183 cm⁻¹ (48% Zn and 47% F). The polar vibrations' mean frequency, weighted by what each adds and taken over inverse squares, is 136 cm⁻¹. That leaves out those under 74 cm⁻¹, which together add only 0.09.", "The lowest optical vibration's kinetic energy is 69% Au and 31% F, and the highest one's 87% F and 13% Au.", "The structure's symmetry forbids piezoelectricity.", "The remaining notes are on the crystal's structure and ground state.", "Learned potentials relaxed some other structures of this formula and put them higher, and DFT didn't calculate them, so one may still be lower."]}, "run_times": {"this_property": ["r²SCAN DFPT Γ-point phonons, permittivity and Born charges with their ground state (22 atoms, 48 k-points, further k-points of its own for the field's response): 1.8 min on 16 vCPUs (AMD EPYC)."]}}